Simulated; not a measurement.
{"formula": "Rb2CO3", "space_group": "P2_1/c", "property": "relaxed structure and ground state", "method": {"name": "r²SCAN", "program": "ABINIT 10.8.3", "in_general": "The crystal is relaxed with density functional theory in ABINIT, a plane-wave PAW code, using r²SCAN, a meta-GGA functional, with spin. DFT starts from a learned potential's guess (PET-MAD or PET-OMat) where that lies near the starting structure, and from the starting structure too where the guess goes far. A few collinear magnetic orders are tried wherever a moment survives, and the relaxation keeps the starting symmetry unless such an order lowers it. All this is at 0 K, for perfectly ordered crystals, without zero-point energy, spin–orbit coupling, a Hubbard U or long-range dispersion forces. ABINIT's PAW files are the JTH set, which was made with PBE.", "caveats": ["With this program's PAW files, the formation energies of some oxides, nitrides and fluorides lay 0.04 to 0.07 eV per atom from another program's in tests."]}, "values": {"volume_Å3_per_atom": 18.05, "density_g_per_cm3": 3.54, "formation_energy_eV_per_atom": -1.877, "band_gap_eV": 4.17, "least_direct_gap_eV": 4.17, "magnetic_order": "none"}, "structure": {"cell": {"a": 5.875, "b": 10.059, "c": 7.406, "beta": 98.25}, "sites": [["Rb", "4e", 0.2367, 0.2262, 0.4736], ["Rb", "4e", 0.2597, 0.5829, 0.3103], ["C", "4e", 0.2522, 0.5812, 0.7407], ["O", "4e", 0.0889, 0.6322, 0.8179], ["O", "4e", 0.2376, 0.0404, 0.1827], ["O", "4e", 0.4305, 0.6516, 0.7178]], "relaxed_in": "r²SCAN", "starting_structure": "a measured one from the Crystallography Open Database", "before_relaxation": {"space_group": "P2_1/c", "cell": {"a": 5.875, "b": 10.129, "c": 7.307, "beta": 97.29}, "sites": [["Rb", "4e", 0.2386, 0.2344, 0.4765], ["Rb", "4e", 0.2568, 0.5824, 0.2965], ["C", "4e", 0.2623, 0.5824, 0.7557], ["O", "4e", 0.1015, 0.6343, 0.8344], ["O", "4e", 0.2449, 0.0373, 0.1994], ["O", "4e", 0.4406, 0.6501, 0.7333]]}}, "measured": ["Measured at an unlisted temperature: a = 5.875 Å, b = 10.129 Å, c = 7.307 Å and β = 97.29° (Chemistry - A European Journal 11, 1119, 2005; COD 1536449). The relaxed volume is 0.4% larger. In the measured cell, the relaxed fractional coordinates put every atom within 0.14 Å of its measured place."], "notes_on_the_results": {"notes": ["Relaxed Rb₂CO₃: space group P2_1/c, 24 atoms in the primitive cell, 18.05 Å³ per atom, 3.54 g/cm³", "Neighbours: Rb1 has 6 O at 2.79 to 3.03 Å [RbO₆ octahedron, angles 80 to 111°]. Rb2 has 9 O (8 at 2.96 to 3.12 and 1 at 3.67 Å), 4 C at 3.19 to 3.42 Å and 3 Rb (1 at 3.64, 1 at 3.69 and 1 at 3.80 Å) [1 more O at 4.06 Å]. C has 3 O (1 at 1.29 and 2 at 1.30 Å) and 1 Rb at 3.19 Å. O1 has 1 C at 1.29 Å and 5 Rb (4 at 2.79 to 3.04 and 1 at 3.67 Å). O2 has 1 C at 1.30 Å and 5 Rb at 2.81 to 3.04 Å. O3 has 1 C at 1.30 Å and 5 Rb at 2.85 to 3.12 Å.", "DFT ends in this structure both from the starting structure and from a learned potential's guess.", "Formation energy: −1.877 eV per atom, from bcc Rb (space group Im-3m), graphite (space group P6_3/mmc) and O₂ molecules.", "Magnetism: no moments survive from a start with parallel spins.", "Band gap (r²SCAN): 4.17 eV, direct, at Γ."]}, "run_times": {"this_calculation": ["ABINIT, r²SCAN single point, 3 runs (24 atoms): from 8.1 min (48 k-points) to 12 min (12 k-points, spin-polarised, light settings) on 16 vCPUs, summing to 29 min.", "The learned potential PET-OMat, finite-difference Hessian to precondition DFT's relaxation, 2 runs (24 atoms): 10 to 11 s each on 4 vCPUs (Intel Xeon).", "ABINIT, r²SCAN relaxation, 2 runs (24 atoms): 29 min (12 k-points, 6 steps) and 49 min (8 k-points, 7 steps) on 16 vCPUs (AMD EPYC).", "ABINIT, r²SCAN single point with band energies (24 atoms, 24 k-points, bands at 102 k-points): 12 min on 16 vCPUs (Intel Xeon).", "Together these used 32 vCPU-hours."]}}